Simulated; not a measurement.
{"formula": "RbGaUCl6", "space_group": "P-31c", "property": "Bader charges", "method": {"name": "r²SCAN+U (U = 1 eV on uranium), with Bader's analysis of the density", "program": "our DFT code", "known_error": "In our tests on over 100 crystals, our DFT code's and VASP's mean charges of an element differed by 0.01 e in the median, and by about 0.3 e at most, in perchlorates, where our DFT code's match a calculation with all the electrons."}, "notes": ["A Bader charge is not an oxidation state: in a salt it's usually smaller, and in an alloy it also counts how the atoms share the space.", "Our own script averages the atoms' charges, and gives any maximum of the density on a bond between two like atoms of a non-metal or metalloid to those atoms.", "The values leave out spin–orbit coupling.", "The remaining notes are on the crystal's structure and ground state.", "The ground state's moments on uranium are the spins alone, without the orbital moments that spin–orbit coupling brings. The real moments on uranium, and their order, may be quite different, or they may vanish.", "In our tests on UO₂, CeO₂ and CeF₃, the gap in r²SCAN+U was about 1 to 3 eV too narrow (against the measured gaps in Chen and Kaltsoyannis, J. Phys. Chem. C 126, 11426, 2022; Lukens et al., Chemical Science, 2023; and Itoh et al., Journal of Luminescence, 2009).", "With spin–orbit coupling a gap in r²SCAN+U is usually too narrow, so it needn't be nearer the real one than the gap without.", "r²SCAN+U can choose the wrong magnetic order, or give one to a crystal that really has none."], "caution": "The crystal's structure or ground state is in some doubt; see the notes after the results.", "values": {"mean_charges_e": {"Rb": 0.9, "Ga": 0.78, "U": 2.44, "Cl": -0.68}, "mean_basin_volumes_Å3": {"Rb": 30.0, "Ga": 24.4, "U": 19.1, "Cl": 36.4}}, "structure": {"cell": {"a": 7.479, "c": 13.363}, "sites": [["Rb", "2b", 0, 0, 0], ["Ga", "2c", "1/3", "2/3", 0.25], ["U", "2d", "2/3", "1/3", 0.25], ["Cl", "12i", 0.0354, 0.387, 0.6366]], "relaxed_in": "r²SCAN+U (U = 1 eV on uranium)", "starting_structure": "a calculated one from the Alexandria database"}, "ground_state": {"method": "r²SCAN+U", "program": "our DFT code", "energy_above_hull_meV_per_atom": 121, "magnetic_order": "ferromagnetic", "kind_of_order_is_decided_in_this_method": false}, "notes_on_the_results": {"notes": ["The basins leave out 10% of the cell, where the density is under 0.001 electrons per bohr³.", "The remaining notes are on the crystal's structure and ground state.", "The magnetic order is undecided, since the lowest states are too close to rank with confidence. The spins lie 7.5 Å or more apart and hardly couple, so they would be paramagnetic at all but the lowest temperatures."]}, "run_times": {"this_property": ["Our DFT code, r²SCAN+U single point with Bader charges (18 atoms, 75 k-points, spin-polarised): 41 s on 16 vCPUs (Intel Xeon)."]}}